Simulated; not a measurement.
{"formula": "LiSr2La2RuO8", "space_group": "Imm2", "property": "Bader charges", "method": {"name": "r²SCAN, with Bader's analysis of the density", "program": "our DFT code", "known_error": "In our tests on over 100 crystals, our DFT code's and VASP's mean charges of an element differed by 0.01 e in the median, and by about 0.3 e at most, in perchlorates, where our DFT code's match a calculation with all the electrons."}, "notes": ["Sites are numbered by element in the order of the structure's list, and are given only where an element's atoms differ by 0.05 e or more.", "A Bader charge is not an oxidation state: in a salt it's usually smaller, and in an alloy it also counts how the atoms share the space.", "Our own script averages the atoms' charges, and gives any maximum of the density on a bond between two like atoms of a non-metal or metalloid to those atoms.", "The remaining notes are on the crystal's structure and ground state.", "r²SCAN can choose the wrong magnetic order, or give one to a crystal that really has none."], "caution": "The crystal's structure or ground state is in some doubt; see the notes after the results.", "values": {"mean_charges_e": {"Li": 0.9, "Sr": 1.6, "La": 2.1, "Ru": 2.02, "O": -1.29}, "charges_of_unlike_sites_e": {"O1": -1.47, "O2": -1.28, "O3": -1.33, "O4": -1.4, "O5": -1.42, "O6": -1.42, "O7": -1.29, "O8": -1.3, "O9": -1.22, "O10": -1.21}, "mean_basin_volumes_Å3": {"Li": 2.7, "Sr": 16.1, "La": 18.3, "Ru": 9.3, "O": 13.5}}, "structure": {"cell": {"a": 5.438, "b": 5.456, "c": 25.491}, "sites": [["Li", "2a", 0, 0, 0], ["Li", "2b", 0, 0.5, 0.2403], ["Sr", "2a", 0, 0, 0.1713], ["Sr", "2a", 0, 0, 0.3119], ["Sr", "2b", 0, 0.5, 0.5634], ["Sr", "2b", 0, 0.5, 0.9222], ["La", "2a", 0, 0, 0.6732], ["La", "2a", 0, 0, 0.8136], ["La", "2b", 0, 0.5, 0.0625], ["La", "2b", 0, 0.5, 0.4235], ["Ru", "2a", 0, 0, 0.4922], ["Ru", "2b", 0, 0.5, 0.742], ["O", "2a", 0, 0, 0.0788], ["O", "2a", 0, 0, 0.4134], ["O", "2a", 0, 0, 0.575], ["O", "2a", 0, 0, 0.9003], ["O", "2b", 0, 0.5, 0.1514], ["O", "2b", 0, 0.5, 0.3348], ["O", "2b", 0, 0.5, 0.6632], ["O", "2b", 0, 0.5, 0.8212], ["O", "8e", 0.2424, 0.2464, 0.7417], ["O", "8e", 0.2471, 0.2468, 0.4923]], "relaxed_in": "r²SCAN", "starting_structure": "a calculated one from the Open Quantum Materials Database"}, "ground_state": {"method": "r²SCAN", "program": "our DFT code", "energy_above_hull_meV_per_atom": 23, "magnetic_order": "antiferromagnetic"}, "notes_on_the_results": {"notes": ["The remaining notes are on the crystal's structure and ground state.", "Another structure of this formula, one from the Materials Project in space group P1, lies 14 meV per atom below the crystal.", "Without a U, the gap in r²SCAN of a compound with moments on an open d shell can be several times too narrow.", "The ground state leaves out spin–orbit coupling, which is strong on Ru, and can change or remove the moments, and with them the order and any gap."]}, "run_times": {"this_property": ["Our DFT code, r²SCAN single point with Bader charges (56 atoms, 64 k-points, spin-polarised): 6.1 min on 16 vCPUs (Intel Xeon)."]}}